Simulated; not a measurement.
{"material": "amorphous Si₇₄Mg₁₈La₈ oxynitride with 27% N", "nominal_atomic_percent": {"La": 3.11, "Mg": 7.01, "N": 16.49, "O": 44.58, "Si": 28.81}, "how_its_cells_were_made": "The learned potential PET-MAD-S 1.6 cooled 6 melts of about 102 atoms (starting temperature 3600 to 4200 K) at 80 to 93 K/ps, with its pressure corrected to DFT's, to 45% of their starting temperature, and then to 300 K in a few ps. VASP, in r²SCAN+rVV10 without spin, then relaxed each glass's atoms and volume at 0 K. Springs kept the hot anions from pairing. So fast a quench leaves more disorder than a real glass has, and the composition may really crystallise or unmix.", "cells": 6, "density": {"method": "The volume that VASP's r²SCAN+rVV10 gave after the learned potential's quench.", "known_error": "It was 4% from the measured density (root mean square) in 45 oxide glasses and dense films.", "g_per_cm3": 3.11}, "thermal_conductivity": {"method": "Calculated by the harmonic theory of Allen and Feldman, in r²SCAN+rVV10 without spin, by our plane-wave PAW DFT code. That relaxed each cell's atoms again at its volume, to 0.003 eV/Å, and found its force constants by perturbation theory, at 500 eV and Γ. They were interpolated to 4×4×4 wavevectors, with the long-ranged forces of the Born charges. A mode's diffusivity sums its couplings to the others by the heat flux, and we gave that sum's delta function a Gaussian's standard deviation of 1.4 to 1.5 meV, which is four spacings of the lower half of the modes. The modes have Bose–Einstein statistics, and the structure is frozen at every temperature. Anharmonicity, the long free paths of sound waves, any electrons' heat and a film's interfaces are left out.", "known_error": "It usually reads low, and it failed its check on films. For about 55 bulk oxide glasses at room temperature, it gave a median 0.8 of the measured value, and 0.65 to 1.1 for eight in ten. About a quarter of those were measured as diffusivities, which we multiplied by our own heat capacities. For 19 oxide and nitride films the median was 0.8 too, but that range was 0.5 to 1.6, and it predicted the changes between one laboratory's films no better than assuming none. In–Zn and In–Ga–Zn oxides read 0.45 to 0.75, and no oxide of Hf or Zr could be checked. Other temperatures are nearly unchecked, and the cold values can be much lower still, as Si₃N₄'s was at 100 K.", "numerical_tests": "In tests on three to fourteen oxide cells each, other k-points, a higher cutoff or HSE06 moved the value at 300 K by under 2%. Twice the atoms moved Al₂O₃'s by 2%, and SiO₂'s by −1 ± 8%. VASP's force constants, with our own sum, agreed within 3% in two cells.", "at_300_k_w_per_m_k": 0.961, "its_standard_error_over_the_cells": 0.01, "by_cell_at_300_k_w_per_m_k": {"1": 0.964, "2": 0.931, "3": 0.929, "4": 0.956, "5": 0.995, "6": 0.992}, "thermal_diffusivity_at_300_k_mm2_per_s": 0.474, "by_temperature_w_per_m_k": {"100 K": 0.426, "150 K": 0.629, "200 K": 0.776, "250 K": 0.882, "300 K": 0.961, "400 K": 1.07, "500 K": 1.13, "600 K": 1.17}}, "minimum_thermal_conductivity": {"method": "Cahill and Pohl's formula, for comparison, with the speeds of sound from Voigt's averages of VASP's r²SCAN+rVV10 elastic constants. For those a learned potential proposed how the ions follow a strain.", "known_error": "For about 75 oxides and nitrides, the value at 300 K was a median 1.0 times the measured one, and 0.7 to 1.6 for eight in ten. Such cells' Young's moduli average about a fifth under the measured ones, so the speeds are probably a tenth low.", "longitudinal_and_transverse_speeds_km_per_s": [6.82, 3.86], "at_300_k_w_per_m_k": 1.2, "at_high_temperature_w_per_m_k": 1.5}, "thermodynamics": {"method": "Our harmonic sums over the same r²SCAN+rVV10 modes of our DFT code, at constant volume.", "known_error": "They weren't checked against measurements. They leave out anharmonicity, expansion, the glass transition and the configurational entropy.", "heat_capacity_j_per_g_k": {"100 K": 0.22, "150 K": 0.358, "200 K": 0.475, "250 K": 0.573, "300 K": 0.653, "400 K": 0.772, "500 K": 0.85, "600 K": 0.902}, "vibrational_entropy_at_300_k_j_per_k_and_mole_of_atoms": 14.0, "zero_point_energy_mev_per_atom": 98.0}, "vibrations": {"method": "Our sums over the same harmonic r²SCAN+rVV10 modes and Allen–Feldman diffusivities of our DFT code, with the cells pooled. A participation ratio is 1 where all atoms share a mode's energy equally.", "known_error": "They weren't checked against measurements. In four cells of various glasses, VASP's wavenumbers agreed within about 5 cm⁻¹ (root mean square). So small a cell describes the lowest band poorly, and overstates a localised mode's participation ratio.", "columns": ["per cent of the modes", "their mean diffusivity in mm²/s", "per cent of the conductivity at 300 K", "their mean participation ratio at Γ", "per cent of the infrared intensity at Γ, by the Born charges of every cell"], "by_wavenumber_per_cm": {"0 to 100": [4.6, 0.814, 12.7, 0.19, 0.5], "100 to 200": [12.2, 0.622, 24.8, 0.39, 2.0], "200 to 300": [13.0, 0.564, 22.3, 0.44, 2.9], "300 to 400": [13.2, 0.485, 17.5, 0.46, 5.1], "400 to 500": [12.1, 0.387, 11.1, 0.46, 9.3], "500 to 600": [8.2, 0.278, 4.6, 0.37, 6.4], "600 to 700": [6.0, 0.242, 2.3, 0.31, 5.0], "700 to 800": [6.5, 0.198, 1.7, 0.26, 7.9], "800 to 900": [5.9, 0.153, 0.9, 0.17, 15.7], "900 to 1000": [7.2, 0.174, 1.0, 0.17, 20.5], "1000 to 1100": [6.5, 0.24, 0.9, 0.18, 16.0], "1100 to 1200": [3.5, 0.211, 0.3, 0.1, 6.3], "1200 to 1300": [0.9, 0.08, 0.0, 0.03, 2.2], "1300 to 1400": [0.1, 0.038, 0.0, 0.02, 0.3]}}, "dielectric_response": {"method": "Perturbation theory in r²SCAN+rVV10 by our DFT code, on a shifted 2×2×2 mesh, with the ions' part from the harmonic modes at Γ. One soft mode can dominate that part in a cell, so these are medians over every cell.", "known_error": "These weren't themselves checked against measurements. In 356 oxide cells both constants were a median 2% above those of a method in VASP, whose static constant erred by about 25% against measured oxides. That one was 1.6 to 1.8 times too high for five of nine films with much La or Zr, and only 0.4 to 0.6 of the four highest measured constants, those of Nb₂O₅, SrTa₂O₆, LaLuO₃ and a bismuth borate.", "electronic_dielectric_constant": 2.98, "static_dielectric_constant": 8.11, "mean_born_charges_e": {"La": 3.91, "Mg": 2.09, "N": -2.16, "O": -1.85, "Si": 3.18}}, "run_times": ["r²SCAN+rVV10 relaxation, perturbation theory with a field and Allen–Feldman sums in our DFT code, 6 runs (100 to 103 atoms): 409 to 495 s each on 16 vCPUs (AMD EPYC)."]}